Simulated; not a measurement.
{"formula": "TiMn3Rh4", "space_group": "P4/mmm", "property": "plasma frequency and Fermi velocity", "method": {"name": "r²SCAN", "program": "The DFT code and BoltzTraP2 26.3.1", "known_error": "In our tests on 28 metals, its plasma frequencies missed the measured ones by 13% in the median and were mostly too high, most of all in the magnets Fe and FeSn, at 1.7 and 2.6 times the measured."}, "notes": ["BoltzTraP2 interpolated the bands from 1584 irreducible k-points. The sums over the Fermi surface are at 300 K, without spin–orbit coupling. The plasma frequency is Drude's, unscreened. All electrons are taken to have one mean free path λ, which isn't calculated. Correlations that make electrons heavier are left out.", "These are the figures of the magnetic order that is given, and can change much with that order.", "The remaining notes are on the crystal's structure and ground state.", "r²SCAN can give a metal moments that are too large, or that the real one lacks, and can choose the wrong order.", "r²SCAN's large moments on Mn made several metals' volumes over 5% too large in our tests."], "values": {"plasma_frequency_eV": 3.05, "rms_fermi_velocity_1e5_m_per_s": 3.19, "resistivity_times_mean_free_path_1e-16_ohm_m2": 19.5, "lowest_plasma_frequency_eV": 1.94, "highest_plasma_frequency_eV": 3.47, "resistivity_times_mean_free_path_along_best_axis_1e-16_ohm_m2": 14.7, "resistivity_times_mean_free_path_along_worst_axis_1e-16_ohm_m2": 55.4}, "structure": {"cell": {"a": 3.075, "c": 12.02}, "sites": [["Ti", "1a", 0, 0, 0], ["Mn", "1b", 0, 0, 0.5], ["Mn", "2g", 0, 0, 0.2548], ["Rh", "2h", 0.5, 0.5, 0.1207], ["Rh", "2h", 0.5, 0.5, 0.3756]], "relaxed_in": "r²SCAN", "starting_structure": "a calculated one from the Alexandria database"}, "ground_state": {"method": "r²SCAN", "program": "dft", "energy_above_hull_meV_per_atom": 27, "magnetic_order": "antiferromagnetic"}, "notes_on_the_results": {"notes": ["The plasma frequency is 3.47 eV in the ab plane and 1.94 along c, with a root mean square of 3.05. On their own k-mesh, these sums have 0.49 states per eV and atom at the Fermi level.", "The resistivity times λ is 14.7 × 10⁻¹⁶ Ω m² in the ab plane and 55.4 along c, with a harmonic mean of 19.5."]}, "run_times": {"this_property": ["r²SCAN single point with band energies, 14 runs (16 atoms, 392 k-points, spin-polarised): from 31 s (bands at 55 k-points) to 94 s (bands at 320 k-points) on 16 vCPUs (AMD EPYC), summing to 15 min.", "BoltzTraP2, band interpolation and Boltzmann transport, 5 runs (16 atoms, 26 bands): from 8 s (55 irreducible k-points) to 33 s (1,584 irreducible k-points) on 4 vCPUs (AMD EPYC), summing to 71 s.", "Together these used 4.2 vCPU-hours."]}}